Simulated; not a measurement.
{"title": "Diffusion of W through Cu, by vacancies", "series": ["Guests in Cu, on the host's site", "W in elemental metals, on the host's site"], "method": "Plane-wave PAW DFT in our DFT code, in a neutral periodic cell of the ideal crystal, of fixed size, at 0 K, with no zero-point energy or spin–orbit coupling. The learned potential PET-MAD-S 1.6 proposed starting structures, and gives none of the values. r²SCAN relaxed them with quicker settings: a 2×2×2 k-mesh, a smearing of 0.2 eV, coarser grids, larger cores for a host's late metals, and plane waves that fade out around 390 eV. r²SCAN's energies are single points at those structures, on a 6×6×6 mesh (interpolated from a coarser one) with that cutoff at 450 eV and a search for lower electronic and magnetic states, and are extrapolated from a smearing of 0.1 eV to none. PBEsol, RPBE and optB86b-vdW gave single points on the coarse mesh, with spin only where r²SCAN has moments and with those structures stretched to each one's own lattice, and take r²SCAN's correction for the mesh.", "search": "The potential found 3 forms and tried 24 paths between them. r²SCAN then made 4 relaxations, screened the saddles that could matter by single points, and made 2 climbing-image elastic bands, from bent starts. No saddle's vibrations were calculated. The search allows one vacancy, within 4.6 Å of the guest, and at most one host atom on a wrong site, so it leaves out clusters of vacancies. This is diffusion through the perfect lattice, while in a real film grain boundaries are often much faster.", "definitions": "The migration barrier is the highest saddle of the lowest path found on which the guest can travel without end, over the defect's lowest form. The pair has to travel as a whole, so the vacancy must also get round the guest, or leave it and come back. A binding energy is positive where the two attract. The activation energies are the highest saddle over the lone guest on its site, with and without the cost of making the vacancy, and hold at low temperature while few guests are paired. But where a vacancy costs less than the binding energy, most guests on these sites are paired in equilibrium, so the one with equilibrium vacancies counts from the pair, and equals the migration barrier. Clusters aren't allowed for. A guest that prefers another sort of site has to pay that difference too. A removed host atom joins the host. A relaxation volume is by how much the defect would swell a free crystal, and directions are on the conventional cell's three axes.", "known_errors": "Against measurements, the main method's activation energies were 7% off on average (0.23 eV, and at worst 32% too low, for Pt in Pt) for self-diffusion in 9 metals, and 6% off on average (0.22 eV, and at worst 17% too high, for Al in Zr) for 14 solutes in Ni, W, Ti and Zr. Differences between guests in one host were off by 0.28 eV, which is 74% of their mean size, and 10 of the 11 over 0.3 eV had the right sign. That misses our mark for the differences. The barrier wasn't checked apart from the other terms. In tests, a final mesh 1.6 times as dense moved 9 barriers by 0.01 eV on average (0.4% of their size, and 0.03 eV at most), and 21 vacancies' formation energies by 0.03 eV on average (1.4% of their size, and 0.13 eV at most). Cells of twice the size moved 14 barriers by 0.09 eV on average (3.0% of their size, and 0.39 eV at most), and 12 vacancies' formation energies by 0.07 eV on average (2.3% of their size, and 0.29 eV at most). VASP in our DFT code's place moved 7 barriers by 0.01 eV on average (0.3% of their size, and 0.02 eV at most), and 4 vacancies' formation energies by 0.01 eV on average (0.3% of their size, and 0.02 eV at most). The search can miss a lower path or form. Of 53 routes that a test searched again, twice as hard and with other potentials, 4 ended with a saddle or a resting form over 0.1 eV lower, and 2 with one that much higher, by up to 23% of the barrier. Binding energies are less sure in proportion. The denser mesh moved 7 of them by 0.03 eV on average (9% of their size, and 0.06 eV at most), and the larger cells moved 10 by 0.04 eV (10%, and 0.14 eV at most).", "host": {"name": "Cu", "structure": "face-centred cubic", "space_group": "Fm-3m (225)", "r²SCAN lattice constants, Å": [3.576, 3.576, 3.576], "r²SCAN bulk modulus, GPa": 162, "supercell": "108 sites, at least 10.73 Å from their images"}, "values": {"migration barrier, eV": {"r²SCAN": 1.15, "PBEsol": 1.13, "RPBE": 1.11, "optB86b-vdW": 1.08}, "vacancy's formation energy, eV": {"r²SCAN": 1.16, "PBEsol": 1.25, "RPBE": 0.96, "optB86b-vdW": 1.14}, "activation energy with equilibrium vacancies, eV": {"r²SCAN": 2.26, "PBEsol": 2.33, "RPBE": 2.05, "optB86b-vdW": 2.18}, "binding energy of the lowest pair, eV": {"r²SCAN": 0.05, "PBEsol": 0.06, "RPBE": 0.03, "optB86b-vdW": 0.04}, "activation energy at a fixed concentration of vacancies, eV": {"r²SCAN": 1.1, "PBEsol": 1.07, "RPBE": 1.09, "optB86b-vdW": 1.04}, "r²SCAN binding energy of a pair 4.38 Å apart, eV": 0.05, "the path's highest hop that moves the guest": {"in which": "the guest moves 2.3 Å", "its top over the lowest pair, eV": {"r²SCAN": 1.15, "PBEsol": 1.13, "RPBE": 1.11, "optB86b-vdW": 1.08}}, "directions": "That barrier is for travel in all three dimensions.", "agreement": "r²SCAN, PBEsol, RPBE and optB86b-vdW put the migration barrier from 1.08 to 1.15 eV, a spread of 6% of r²SCAN's value."}, "rates": {"about": "Each is log₁₀ of a rate in s⁻¹, as ν exp(−E/kT) with that functional's energy. ν is 2.3 THz, the frequency in a sine-shaped well of the limiting hop's r²SCAN height, length and mass. That leaves out the entropy and the number of equivalent hops, which can add two or more decades, and an error of 0.1 eV is 0.75 decades at 400 °C.", "one pair's passages over the highest saddle": {"100 °C": {"r²SCAN": -3.2, "PBEsol": -2.9, "RPBE": -2.7, "optB86b-vdW": -2.2}, "400 °C": {"r²SCAN": 3.8, "PBEsol": 3.9, "RPBE": 4.0, "optB86b-vdW": 4.3}, "800 °C": {"r²SCAN": 7.0, "PBEsol": 7.0, "RPBE": 7.1, "optB86b-vdW": 7.3}}, "one guest atom's, with equilibrium vacancies": {"100 °C": {"r²SCAN": -18.1, "PBEsol": -19.1, "RPBE": -15.3, "optB86b-vdW": -17.1}, "400 °C": {"r²SCAN": -4.6, "PBEsol": -5.1, "RPBE": -3.0, "optB86b-vdW": -4.0}, "800 °C": {"r²SCAN": 1.7, "PBEsol": 1.4, "RPBE": 2.7, "optB86b-vdW": 2.1}}}, "the lowest form, in r²SCAN": {"form": "The guest is on a site of Cu, 0.02 Å from its centre. Empty site: Cu (4.4 Å from the guest).", "guest's nearest atoms' distances, Å": {"Cu": [2.56, 2.57, 2.57, 2.57, 2.57, 2.57, 2.57, 2.57, 2.57, 2.58, 2.58, 2.58]}, "guest's Bader charge, e": 0.61, "guest's Bader volume, Å³": 14.8, "guest's moment, μB": 0.0, "relaxation volume, Å³": 2.0, "atoms around the guest (x y z from it, Å)": "Cu 1.81 1.81 0.00; Cu -0.01 1.81 -1.83; Cu 1.81 -0.01 -1.83; Cu -1.83 1.80 -0.02; Cu 1.80 -1.83 -0.02; Cu -0.01 -1.82 1.81; Cu -1.82 -0.01 1.81; Cu 0.01 1.81 1.83; Cu 1.81 0.01 1.83; Cu -1.82 -1.82 -0.01; Cu -1.82 -0.01 -1.83; Cu -0.01 -1.82 -1.83"}, "the highest saddle, in r²SCAN": {"on a hop in which": "the guest moves 2.3 Å", "guest's nearest atoms' distances, Å": {"Cu": [2.42, 2.42, 2.43, 2.43, 2.73, 2.73, 2.73, 2.73]}, "guest's Bader charge, e": 0.64, "guest's Bader volume, Å³": 17.4, "guest's moment, μB": 0.51, "relaxation volume, Å³": 1.0, "atoms around the guest (x y z from it, Å)": "Cu -0.95 2.02 0.95; Cu 0.95 2.02 -0.95; Cu -0.95 -2.02 0.95; Cu 0.95 -2.02 -0.95; Cu -0.85 -0.01 2.59; Cu -2.59 -0.01 0.85; Cu 2.59 -0.01 -0.86; Cu 0.86 -0.01 -2.59; Cu -2.61 1.76 -0.87; Cu 0.87 1.76 2.62; Cu -0.87 1.76 -2.62; Cu 2.62 1.76 0.87; Cu -2.62 -1.78 -0.87; Cu 0.87 -1.78 2.62; Cu -0.87 -1.78 -2.62; Cu 2.62 -1.78 0.87"}, "path": {"about": "Energies here are r²SCAN's with the quicker settings, over form A, which is the lowest with the final ones. These hops can be repeated without end, and each round advances the guest by 1.26 Å along [1 -1 0] on average.", "forms": {"A": {"energy, eV": 0.0, "form": "The guest is on a site of Cu, 0.02 Å from its centre. Empty site: Cu (4.4 Å from the guest)."}, "B": {"energy, eV": 0.11, "form": "The guest is on a site of Cu, 0.11 Å from its centre. Empty site: Cu (2.4 Å from the guest)."}}, "hops": [{"from": "A", "to": "B", "in which": "an atom of Cu moves 2.46 Å", "top, eV": 0.86}, {"from": "B", "to": "B", "in which": "the guest moves 2.3 Å", "top, eV": 1.14}, {"from": "B", "to": "A", "in which": "an atom of Cu moves 2.46 Å", "top, eV": 0.86}]}, "run_times": ["r²SCAN relaxation of the perfect supercell, in our DFT code (108 atoms): 44 s on 16 vCPUs (AMD EPYC).", "r²SCAN single points at the full cutoff, on the fine mesh with a search for lower electronic states, and on the coarse mesh, in our DFT code, 6 runs (107 to 108 atoms): 1,028 to 2,952 s each on 16 vCPUs (AMD EPYC, Intel Xeon).", "single points in PBEsol, RPBE, optB86b-vdW, in our DFT code, 4 runs (107 to 108 atoms): 155 to 2,387 s each on 8 vCPUs (AMD EPYC).", "relaxations of a reference crystal or molecule in each functional, in our DFT code, 4 runs (1 atoms): 5 to 11 s each on 8 vCPUs (AMD EPYC).", "a search for forms and paths with the learned potential PET-MAD-S 1.6, which only proposes structures (107 atoms): 642 s on 8 vCPUs (AMD EPYC).", "a stretch of the search for the lowest path, which is many r²SCAN relaxations and elastic bands, in our DFT code (107 atoms): 907 s on 16 vCPUs (AMD EPYC).", "r²SCAN single points at the full cutoff, on the fine mesh with a search for lower electronic states, and on the coarse mesh, in our DFT code (107 atoms): 868 s on 32 vCPUs (AMD EPYC).", "a search for single sites' forms with the learned potential PET-MAD-S 1.6, which only proposes structures, 2 runs (107 to 108 atoms): 131 to 158 s each on 4 vCPUs (AMD EPYC).", "r²SCAN relaxations of one site, in our DFT code, 2 runs (107 to 108 atoms): 48 to 174 s each on 8 vCPUs (AMD EPYC, Intel Xeon)."]}